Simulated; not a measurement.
{"formula": "Be2SnSiP4", "space_group": "I-4", "property": "refractive index and optical absorption", "method": {"name": "r²SCAN by independent particles, moved to HSE06's gap, without excitons, local fields, phonons or spin–orbit coupling", "program": "dft", "known_error": "In our tests on 54 crystals with direct gaps over 1.2 eV, it missed the refractive index measured below the gap by 3% on average, while Abbe numbers were about a quarter too high, and absorption near the edge was often only half the measured."}, "notes": ["The onsets share the error of HSE06's gap. In our tests on 150 semiconductors to which it gave 1 to 4 eV, HSE06 missed the measured gap by 0.3 eV on average, and was up to about 1 eV too narrow in ionic ones.", "The remaining notes are on the crystal's structure and ground state.", "The gap in r²SCAN is typically 20 to 30% too narrow, by our tests."], "caution": "Some of these results are doubtful; see the notes after them.", "values": {"refractive_index_at_long_wavelengths": 3.02, "electronic_permittivity": 9.09, "refractive_index_at_589_nm": 3.32, "refractive_index_at_589_nm_by_polarisation": {"across c": 3.36, "along c": 3.25}, "birefringence_at_long_wavelengths": 0.063, "birefringence_at_589_nm": 0.113, "abbe_number": null, "onset_of_direct_absorption_at_1_per_μm_eV": 2.29, "onset_above_band_gap_eV": 0.65, "onset_of_direct_absorption_at_10_per_μm_eV": 3.33, "direct_absorption_at_589_nm_per_μm": 0.51, "efficiency_of_an_ideal_solar_cell_0.5_μm_thick_by_direct_absorption_percent": 12.7}, "structure": {"cell": {"a": 5.262, "c": 10.54}, "sites": [["Be", "2a", 0, 0, 0], ["Be", "2c", 0, 0.5, 0.25], ["Sn", "2b", 0, 0, 0.5], ["Si", "2d", 0, 0.5, 0.75], ["P", "8g", 0.2187, 0.2283, 0.1327]], "relaxed_in": "r²SCAN", "starting_structure": "a calculated one from the Open Quantum Materials Database"}, "ground_state": {"method": "r²SCAN", "program": "dft", "energy_above_hull_meV_per_atom": 18, "magnetic_order": "none"}, "notes_on_the_results": {"notes": ["Every transition is moved up by 0.36 eV, which makes the least direct gap 1.91 eV, as in HSE06. The band gap in HSE06 is 1.63 eV, and without phonons nothing is absorbed between the two.", "The transition across r²SCAN's least direct gap, at Γ, is forbidden or nearly so: its Kane energy 2|p|²/m is under 0.01 eV. The first transition at that point whose mean Kane energy is 1 eV or more lies 1.67 eV higher.", "Direct absorption that is under 1 per μm, but can still matter in a thick piece, begins at the least direct gap of 1.91 eV.", "Some polarisation reaches 1 per μm at 2.20 eV, and at 2.55 eV all of them do, a spread of 0.36 eV. By axis, it is first reached at 2.20 eV across c and 2.55 eV along c.", "Up to 9 eV, the mean ε₂, smoothed, has a peak of 23 at 5.2 eV.", "Light of 589 nm lies above the direct gap, so the index there is the real part of a complex one, which we haven't tested and which can change fast with the wavelength. The mean index rises by 0.2435 from 656 to 486 nm, for an Abbe number of 9.5, which doesn't count, since the crystal absorbs at or near those wavelengths.", "Sunlight (AM1.5G) offers 24.6 mA/cm² above the band gap of 1.63 eV, of which a film 500 nm thick on a mirror, with no reflection at its front, absorbs 10.5. With only the radiative loss of a perfect absorber with that gap, a film's efficiency would be 12.7%."]}, "run_times": {"this_property": ["HSE06 single point with band energies (8 atoms, 5×5×5 k-mesh, bands at 2 k-points): 54 s on 16 vCPUs (Intel Xeon).", "r²SCAN single point with independent-particle optics, 2 runs (8 atoms, 128 k-points): 6 s (1 k-point for the optics, 14 empty bands) and 52 s (30 empty bands) on 4 vCPUs (AMD EPYC).", "Together these used 18 vCPU-minutes."]}}